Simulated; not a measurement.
{"formula": "Sr2MgGa2", "space_group": "C2/m", "property": "plasma frequency and Fermi velocity", "method": {"name": "r²SCAN", "program": "The DFT code and BoltzTraP2 26.3.1", "known_error": "In our tests on 28 metals, its plasma frequencies missed the measured ones by 13% in the median and were mostly too high, most of all in the magnets Fe and FeSn, at 1.7 and 2.6 times the measured."}, "notes": ["BoltzTraP2 interpolated the bands from 614 irreducible k-points. The sums over the Fermi surface are at 300 K, without spin–orbit coupling. The plasma frequency is Drude's, unscreened. All electrons are taken to have one mean free path λ, which isn't calculated. Correlations that make electrons heavier are left out."], "values": {"plasma_frequency_eV": 2.77, "rms_fermi_velocity_1e5_m_per_s": 3.46, "resistivity_times_mean_free_path_1e-16_ohm_m2": 24.2, "lowest_plasma_frequency_eV": 2.09, "highest_plasma_frequency_eV": 3.08, "resistivity_times_mean_free_path_along_best_axis_1e-16_ohm_m2": 19.3, "resistivity_times_mean_free_path_along_worst_axis_1e-16_ohm_m2": 39.8}, "structure": {"cell": {"a": 11.604, "b": 4.858, "c": 11.678, "beta": 119.22}, "sites": [["Sr", "4i", -0.0012, 0, 0.1788], ["Sr", "4i", 0.1916, 0, 0.6088], ["Mg", "4i", 0.2757, 0, 0.1288], ["Ga", "4i", 0.3728, 0, 0.9385], ["Ga", "4i", 0.491, 0, 0.604]], "relaxed_in": "r²SCAN", "starting_structure": "a calculated one from the Alexandria database"}, "ground_state": {"method": "r²SCAN", "program": "dft", "energy_above_hull_meV_per_atom": 40, "magnetic_order": "none"}, "notes_on_the_results": {"notes": ["The plasma frequency is 3.08 eV along b, 3.04 at 2° from the normal to the bc plane and 2.09 at 2° from c, with a root mean square of 2.77. On their own k-mesh, these sums have 0.71 states per eV and atom at the Fermi level.", "The resistivity times λ is 19.3 × 10⁻¹⁶ Ω m² along b, 21.4 at 2° from the normal to the bc plane and 39.8 at 2° from c, with a harmonic mean of 24.2."]}, "run_times": {"this_property": ["r²SCAN single point with band energies, 5 runs (10 atoms, 192 k-points): from 11 s (bands at 82 k-points) to 22 s (bands at 614 k-points) on 16 vCPUs (AMD EPYC), summing to 88 s.", "BoltzTraP2, band interpolation and Boltzmann transport, 3 runs (10 atoms): from 3 s (5 bands, 82 irreducible k-points) to 5 s (6 bands, 614 irreducible k-points) on 4 vCPUs (AMD EPYC), summing to 12 s.", "Together these used 24 vCPU-minutes."]}}